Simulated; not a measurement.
{"property": "capture of carriers at a defect's level", "host": "α-quartz SiO₂", "formula": "SiO2", "space_group": "P3_221", "defect": "Mg on a site of Si next to Sn on a site of Si", "symbol": "Mg_Si–Sn_Si", "level": "(+2/+1)", "method": "Every value is calculated by DFT, and not measured, in our plane-wave PAW DFT code. Each is under its method's name: the screened hybrid HSE06; DD-r²SCAN, which is r²SCAN with a share of 1/ε∞ = 0.417 of unscreened exact exchange; the middle-range hybrid HISS; or plain r²SCAN, whose gap is too narrow. The cell has 144 sites, on r²SCAN's lattice, with one mean-value k-point and smooth cutoffs centred on 510 eV (HSE06 and HISS) and 540 eV (DD-r²SCAN and r²SCAN). Each charge's start came from a search of many sites, shapes and spins in r²SCAN and HSE06, on an earlier build. HSE06 relaxed those starts. To find two states that a downhill path joins, one charge's structure is then given the other charge and relaxed. Each method relaxed both states at those spins, and followed each along the line through the minima, with closed shells kept unpolarised. Lower electronic states were searched for at both minima's structures, and not at the other points. The points take a looser SCF tolerance than the default, which moved a test's energy by under 0.2 meV. Where the carrier leaves its orbital on the defect, the difference of the two curves is extended as a straight line. Levels have Kumagai and Oba's correction (Phys. Rev. B 89, 195205), and count from that method's own band edges. The ions beyond the cell are added, as a second vibration that a point charge displaces, to the relaxation energies, Huang–Rhys factors, light, barriers and cross-sections. Cross-sections follow Alkauskas, Yan and Van de Walle (Phys. Rev. B 90, 075202), on each method's anharmonic curves. All take HSE06's electron–phonon coupling with the bands within 26 meV of the edge, uncorrected for the cell's charge, and a point charge's Sommerfeld factor at HSE06's harmonic mean mass. That analysis is by our own code. There is no spin–orbit coupling, dispersion term, vibrational entropy or narrowing of the gap by vibrations.", "lab_check": {"result": "This kind missed most of the marks that were set before it was compared with measurements. Only its levels passed. The figures are HSE06's, mostly for Si, Ge and GaN, and no gate oxide or silicon nitride was checked.", "levels": "Passed in HSE06 and DD-r²SCAN, and missed in the other two. 55 of 57 were found, and missed by 0.13 eV on average (10% of the gap), and by up to 0.67. DD-r²SCAN's missed by 0.13, HISS's by 0.18 and r²SCAN's by 0.28. Differences within a host missed by 0.14 eV, which is 90% of their mean size, though those over 0.2 eV had the right sign in 93% of pairs. The only three in oxides (Ga₂O₃ and ZnO) were all about 0.4 eV too shallow (34 to 71% of their depth). HSE06's gaps of GaN and AlN are 8% too narrow, and the other hybrids' 5 to 16% too wide. Oxides' gaps may be further off.", "relaxation_energies": "Missed. 20 were too large by 0.17 eV on average (53% of the measured mean), as an offset and not a factor, and the other hybrids' were larger still. In GaN about 0.07 eV of that comes from how the measured ones are defined. Changes within a host were good to 28%, and those over 0.1 eV had the right sign in 96% of pairs. Ten phonon energies were 37% too low, largely as they leave out the ions beyond the cell.", "light": "Missed. All 16 energies were too low, by 0.45 eV on average (17%; DD-r²SCAN's missed by 12% and HISS's by 11%) and by up to 1.3 in ZnO, though changes over 0.2 eV within a host all had the right sign. Ten widths in GaN were within 11% on average, but their order was unreliable.", "cross_sections": "Missed badly. 30 of 44 got a value. The 16 that release under three times their relaxation energy were off by a median factor of 10, and by up to 10⁵. The other 14 were off by a median factor of about 6,000, and by up to 10¹⁰ or more, nearly all too low, as were all 7 at attractive centres.", "barriers": "Missed. The cross-sections' own had a value for only 11, which missed by 0.02 eV on average, or as much as their size. Of the 16 classical barriers on the curves, 8 were under 0.1 eV, and the rest were 0.12 to 2.3 eV. So a high barrier or a small cross-section here doesn't show that the real capture is slow."}, "known_error": "A random sample, of 69 levels of 25 defects, was repeated in HSE06 in a cell about twice as large, at one k-point. In gaps over 2 eV the levels moved by 0.3% of the gap on average, the relaxation energies by 1.5% of their mean and the barriers by 5% of theirs. In narrower gaps those were 1.3%, 7% and 27%, the last mostly in a few cases. Cross-sections typically moved under twofold, but at worst by over 10⁵ (in Ge). By the later, fuller set of those repeats, about one in nine distances between the minima, and one in seven Huang–Rhys factors, moved by 10% or more. Searching 26 crossings in all coordinates changed their barriers by about 20% of their mean, and lowered 5 by over 0.1 eV. In a small cell, VASP's HSE06 repeated 172 sums of the two relaxation energies to 0.3% of their mean in the wider gaps, and to 0.5% in the narrower. In one more it ended in another electronic state, and was 55% higher. A barrier that rests on an extended curve is rough. Searching 61 defects again, with three times the random moves, found a lower state at 7 of their 183 stable charges (4%).", "definitions": "Q is the mass-weighted distance along the straight line from the higher charge's minimum (x = 0) to the lower's (x = 1). A charge's relaxation energy is its energy at the other's structure above its own minimum. Its phonon energy is from the cell's curvature along Q about that minimum, and its Huang–Rhys factor counts the phonons in its relaxation. A barrier on the curves is the least classical energy at which the two states meet, with the carrier at its band's edge. Tunnelling or a crossing off the line can make a real activation energy far lower, and a repulsive centre's field adds to it. Marcus's is (released − λ)²/4λ, for the mean relaxation energy λ, where the two are within twofold. A capture is inverted if it releases more than the final charge's relaxation energy. Light's energies are vertical ones, between the level and that band's edge. They're given where they lie in the gap and both charges keep the carrier on the defect, and don't show that it glows. A width is at half height, for a Gaussian. It takes one vibration along the line for all those in the cell, and so is narrower than they would give wherever soft and stiff ones both take part. A cross-section is for direct capture by many phonons alone, into one final structure, and is the coefficient over √(3kT/m), with the density-of-states mass. It leaves out capture through excited or hydrogen-like states, other vibrations, Auger capture and light, so a real one can be far larger. The carrier is taken to be in its band, though many oxides trap holes by themselves. A host's atom between the sites, with an empty site beside it, has sometimes just swung aside by about 1 Å, with its bonds whole. A small v is a vacancy.", "notes_with_values_in_HSE06_unless_they_name_another_method": ["Some of these results are doubtful; see the notes after them."], "band_gap_eV": {"HSE06": 7.82, "DD-r²SCAN": 10.58, "HISS": 8.97, "r²SCAN": 6.61}, "level_above_valence_band_eV": {"HSE06": 0.4, "DD-r²SCAN": 2.17, "HISS": 1.03, "r²SCAN": -0.4}, "distance_between_the_minima_u½Å": {"HSE06": 2.81, "DD-r²SCAN": 2.85, "HISS": 2.82, "r²SCAN": 2.6}, "longest_move_of_an_atom_Å": {"HSE06": 0.22, "DD-r²SCAN": 0.29, "HISS": 0.26, "r²SCAN": 0.2}, "part_of_each_relaxation_energy_from_ions_beyond_the_cell_eV": 0.33, "states": [{"charge": 2, "net_spin_μB": 2, "structure_in_HSE06": "One Mg lies between the sites, with 6 O at 2.06 to 2.28 Å. One Sn lies on a 4-fold site of Si, with 4 O at 1.89 to 2.00 Å. A 4-fold site of Si is empty, 1.91 Å from the Mg and 3.10 Å from the Sn. Those two atoms are 3.64 Å apart. Of the host's other atoms, these have drawn together: O–O from 2.65 to 1.45 Å.", "relaxation_is_a_rough_one_from_an_extended_curve_in": "HSE06 and r²SCAN", "relaxation_energy_eV": {"HSE06": 1.32, "DD-r²SCAN": 1.65, "HISS": 1.59, "r²SCAN": 0.84}, "phonon_energy_meV": {"HSE06": 33, "DD-r²SCAN": 35, "HISS": 35, "r²SCAN": 27}, "Huang_Rhys_factor": {"HSE06": 33.0, "DD-r²SCAN": 40.0, "HISS": 39.0, "r²SCAN": 22.0}}, {"charge": 1, "net_spin_μB": 1, "structure_in_HSE06": "One Mg lies between the sites, with 5 O at 1.84 to 2.25 Å. One Sn lies on a 4-fold site of Si, with 4 O at 1.89 to 1.98 Å. A 4-fold site of Si is empty, 1.76 Å from the Mg and 3.01 Å from the Sn. Those two atoms are 3.51 Å apart. Of the host's other atoms, these have drawn together: O–O from 2.65 to 1.45 Å.", "relaxation_energy_eV": {"HSE06": 1.38, "DD-r²SCAN": 1.77, "HISS": 1.7, "r²SCAN": 1.07}, "phonon_energy_meV": {"HSE06": 38, "DD-r²SCAN": 43, "HISS": 42, "r²SCAN": 32}, "Huang_Rhys_factor": {"HSE06": 30.0, "DD-r²SCAN": 36.0, "HISS": 35.0, "r²SCAN": 26.0}}], "electron_capture": {"reaction": "Mg_Si–Sn_Si(+2) + e⁻ → Mg_Si–Sn_Si(+1)", "centre": "attractive", "energy_released_eV": {"HSE06": 7.42, "DD-r²SCAN": 8.41, "HISS": 7.94, "r²SCAN": 7.01}, "barrier_rests_on_an_extended_curve_in": "HSE06, DD-r²SCAN, HISS and r²SCAN", "barrier_on_the_curves_eV": {"HSE06": "over 2.5", "DD-r²SCAN": "over 2.5", "HISS": "over 2.5", "r²SCAN": "over 2.5"}, "Marcus's_barrier_eV": {"HSE06": "over 2.5", "DD-r²SCAN": "over 2.5", "HISS": "over 2.5", "r²SCAN": "over 2.5"}, "emitted_light_eV": {"HSE06": 6.04, "DD-r²SCAN": 6.64, "HISS": 6.24, "r²SCAN": 5.94}, "its_width_at_0_K_eV": {"HSE06": 0.6, "DD-r²SCAN": 0.71, "HISS": 0.67, "r²SCAN": 0.59}, "absorbed_light_that_frees_the_carrier_eV": {"DD-r²SCAN": 10.06}, "doubts_on_the_cross_section": "In HSE06 the capture releases over three times its relaxation energy, where one vibration gives far too little, and other routes usually take over. An attractive centre often captures much faster through its hydrogen-like states.", "direct_multiphonon_cross_section_at_300_K_cm²": {"HSE06": "under 1e-24", "DD-r²SCAN": "under 1e-24", "HISS": "under 1e-24", "r²SCAN": "under 1e-24"}, "in_HSE06": {"coupling_eV_per_u½Å": 0.017, "coupling_taken_at": "Mg_Si–Sn_Si(+2)", "Sommerfeld_factor_at_300_K": 51.0}}, "hole_capture": {"reaction": "Mg_Si–Sn_Si(+1) + h⁺ → Mg_Si–Sn_Si(+2)", "centre": "repulsive", "energy_released_eV": {"HSE06": 0.4, "DD-r²SCAN": 2.17, "HISS": 1.03, "r²SCAN": -0.4}, "barrier_rests_on_an_extended_curve_in": "DD-r²SCAN", "barrier_on_the_curves_eV": {"HSE06": 0.18, "DD-r²SCAN": 0.05, "HISS": 0.06, "r²SCAN": 0.5}, "Marcus's_barrier_eV": {"HSE06": 0.17, "DD-r²SCAN": 0.03, "HISS": 0.06, "r²SCAN": 0.48}, "emitted_light_eV": {"DD-r²SCAN": 0.52}, "absorbed_light_that_frees_the_carrier_eV": {"HSE06": 1.78, "DD-r²SCAN": 3.94, "HISS": 2.73, "r²SCAN": 0.67}, "no_cross_section": "No usable electron–phonon coupling was obtained."}, "agreement_between_methods": {"the_level_lies": {"in the gap's lower half": "HSE06, DD-r²SCAN and HISS", "outside the gap": "r²SCAN"}, "the_lower_barrier_on_the_curves_is": {"the hole's": "HSE06, DD-r²SCAN, HISS and r²SCAN"}, "the_electron's_capture_is": {"inverted": "HSE06, DD-r²SCAN, HISS and r²SCAN"}, "the_hole's_capture_is": {"not inverted": "HSE06, HISS and r²SCAN", "inverted": "DD-r²SCAN"}, "range_of_λ_among_the_hybrids_as_percent_of_its_mean": 23}, "atoms_in_HSE06": {"orbital_that_takes_the_carrier": "By Löwdin's projections at x = 0.5 and one k-point, which can make like atoms differ, it has 76% on O4 (mostly p) and 12% on O12 (mostly p), and 2% on the half of the atoms that is furthest from the defect.", "bonds_and_near_distances_that_change_most_Å_from_+2_to_+1": ["O10–Mg1 2.282 → 2.529", "O4–Mg1 2.064 → 1.845", "O4–Si1 1.684 → 1.573", "O8–Mg1 2.140 → 2.246", "O9–Mg1 2.149 → 2.196", "Si1–O13 1.591 → 1.634"], "columns": "atom | place at x = 0, in Å from the defect's middle | move to x = 1, in Å | moments at x = 0 and 1, in μB | Bader charges likewise", "nearest_atoms": ["Mg1 | 1.21 1.10 0.09 | -0.09 -0.03 -0.19 | 0.02 0.01 | 1.78 1.77", "Sn1 | -1.83 -0.73 0.89 | 0.05 0.06 -0.07 | 0.02 0.02 | 2.59 2.60", "O1 | 1.21 -1.32 -1.42 | 0.05 -0.11 0.07 | 0.06 0.04 | -0.74 -0.75", "O2 | 2.25 -0.51 -0.81 | 0.03 -0.06 0.01 | 0.00 0.00 | -0.92 -0.92", "O3 | 0.14 -0.58 0.67 | 0.05 -0.04 0.03 | 0.86 0.85 | -0.74 -0.74", "O4 | -0.04 1.20 -1.55 | -0.07 -0.04 0.07 | 0.81 0.03 | -0.95 -1.64", "O5 | -2.37 -2.45 1.47 | -0.01 0.08 -0.01 | 0.00 0.00 | -1.45 -1.47", "O6 | -2.77 -0.14 -0.65 | -0.03 0.01 -0.03 | 0.00 0.00 | -1.45 -1.45", "O7 | -1.93 0.62 2.23 | 0.01 0.01 -0.01 | 0.03 0.02 | -1.47 -1.48", "O8 | 0.00 2.25 1.43 | 0.01 0.01 0.02 | 0.01 0.00 | -1.69 -1.69", "O9 | 1.87 3.15 0.03 | 0.00 -0.01 -0.02 | 0.00 0.00 | -1.69 -1.69", "O10 | 2.97 0.56 1.44 | 0.04 -0.02 0.04 | 0.00 0.00 | -1.68 -1.68", "Si1 | -0.91 1.73 -2.89 | 0.02 -0.02 0.16 | 0.03 0.00 | 3.34 3.34", "O11 | -1.76 0.56 -3.56 | -0.03 0.04 0.02 | 0.01 0.00 | -1.66 -1.67", "O12 | -1.80 2.78 -2.08 | -0.11 0.10 -0.16 | 0.11 0.00 | -1.60 -1.67", "O13 | 0.10 2.38 -3.93 | 0.01 -0.02 0.08 | 0.01 0.00 | -1.67 -1.68"]}, "curves_in_HSE06": {"columns": "x | Q in u½Å | the cell's energy in eV above its own minimum, of Mg_Si–Sn_Si(+2) | of Mg_Si–Sn_Si(+1). Brackets mark a point that the curve leaves out, as one charge's electrons are changing their state there or before it, and a dash one that wasn't obtained.", "points": ["-1.60 | -4.51 | 2.608 | –", "-1.18 | -3.33 | 1.405 | –", "-0.78 | -2.18 | 0.601 | –", "-0.37 | -1.05 | 0.139 | (1.731)", "0.00 | 0.00 | 0.000 | 1.049", "0.25 | 0.70 | 0.063 | 0.643", "0.50 | 1.41 | 0.251 | 0.309", "0.75 | 2.11 | 0.556 | 0.083", "1.00 | 2.81 | (0.926) | 0.000", "1.33 | 3.74 | (1.367) | 0.163", "1.63 | 4.58 | – | 0.618", "1.93 | 5.43 | – | 1.417", "2.23 | 6.28 | – | 2.617"]}, "repeats": {"HSE06_in_72_sites_at_one_k_point": {"note": "An atom ended 0.7 Å from its start. A relaxation energy is a rough one, from an extended curve.", "level_above_valence_band_eV": 0.41, "distance_u½Å": 4.26, "relaxation_energies_eV": [1.44, 1.44], "barriers_eV": {"electron": "over 2.5"}}, "HSE06_in_288_sites_at_one_k_point": {"note": "An atom ended 0.4 Å from its start. A relaxation energy is a rough one, from an extended curve.", "level_above_valence_band_eV": 0.35, "distance_u½Å": 3.46, "relaxation_energies_eV": [1.24, 1.33], "barriers_eV": {"electron": "over 2.5", "hole": 0.19}, "cross_sections_at_300_K_cm²": {"electron": "under 1e-24"}}}, "host_crystal": {"primitive_cell_Å": ["4.9192 0.0000 0.0000", "-2.4596 4.2602 0.0000", "0.0000 0.0000 5.4160"], "supercell_matrix": [[-2, 1, 0], [-2, -3, 0], [2, 1, 2]], "nearest_image_Å": 13, "means_over_directions_in_r²SCAN": {"optical_permittivity": 2.4, "static_permittivity": 4.5, "mean_longitudinal_optical_phonon_meV": 124}, "masses_of_one_band_and_valley_in_HSE06": {"electron": {"density_of_states": 0.49, "harmonic_mean": 0.49}, "hole": {"density_of_states": 4.2, "harmonic_mean": 3.0}}}, "notes_on_the_results": {"notes_with_values_in_HSE06_unless_they_name_another_method": ["In Mg_Si–Sn_Si(+2), Mg has left its site.", "The search for starts, in HSE06 or r²SCAN, met a state well under its own lowest Mg_Si–Sn_Si(+2), at this charge or another, in which the host had rearranged further or another defect had formed. That state wasn't taken as a start.", "This Mg_Si–Sn_Si(+1) lies 1.53 eV above the lowest that was found at that charge, and so is metastable. The level between the two charges' lowest states is at -1.13 eV from the valence band's edge.", "In Mg_Si–Sn_Si(+1), Mg has left its site.", "The search for starts, in HSE06 or r²SCAN, met a state well under its own lowest Mg_Si–Sn_Si(+1), at this charge or another, in which the host had rearranged further or another defect had formed. That state wasn't taken as a start.", "In HSE06 and HISS a second electron changes its orbital between the two states, so a real capture probably passes through an excited state.", "In r²SCAN the level lies outside the gap, so one of the two charges would give up its carrier to a band.", "In r²SCAN the carrier moves to other atoms on the way to the conduction band, and the curves follow it. Its first orbital might give a lower barrier.", "A level that involves a strongly relaxed state can depend on the cell. "]}, "run_times": ["HSE06 relaxation and search for lower electronic states in our DFT code, 3 runs (144 atoms): 20 to 43 s each on one H200.", "HSE06 in our DFT code: both charges' relaxations, the points of both curves, and the searches for lower electronic states, 3 runs (72 to 288 atoms): 125 to 656 s each on one H200.", "HSE06 relaxation of the perfect supercell, and band edges in the primitive cell, in our DFT code, 3 runs (72 to 288 atoms): 14 to 18 s each on one H200.", "HSE06 electron–phonon couplings with the band edges in our DFT code, 2 runs (144 to 288 atoms): 139 to 504 s each on one H200.", "DD-r²SCAN in our DFT code: both charges' relaxations, the points of both curves, and the searches for lower electronic states (144 atoms): 374 s on one H200.", "DD-r²SCAN relaxation of the perfect supercell, and band edges in the primitive cell, in our DFT code (144 atoms): 14 s on one H200.", "HISS in our DFT code: both charges' relaxations, the points of both curves, and the searches for lower electronic states (144 atoms): 301 s on one H200.", "HISS relaxation of the perfect supercell, and band edges in the primitive cell, in our DFT code (144 atoms): 24 s on one H200.", "r²SCAN in our DFT code: both charges' relaxations, the points of both curves, and the searches for lower electronic states (144 atoms): 478 s on 32 vCPUs (AMD EPYC).", "r²SCAN relaxation of the perfect supercell, and band edges in the primitive cell, in our DFT code (144 atoms): 10 s on 32 vCPUs (AMD EPYC).", "two points in the RPA on HSE06's orbitals in our DFT code, in the small cell, 2 runs (72 atoms): 198 to 205 s each on one H200."]}